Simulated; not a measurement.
{"formula": "Hf3Rh2Pd", "space_group": "Cmmm", "property": "Bader charges", "method": {"name": "r²SCAN, with Bader's analysis of the density", "program": "our DFT code", "known_error": "In our tests on over 100 crystals, our DFT code's and VASP's mean charges of an element differed by 0.01 e in the median, and by about 0.3 e at most, in perchlorates, where our DFT code's match a calculation with all the electrons."}, "notes": ["A Bader charge is not an oxidation state: in a salt it's usually smaller, and in an alloy it also counts how the atoms share the space.", "Our own script averages the atoms' charges, and gives any maximum of the density on a bond between two like atoms of a non-metal or metalloid to those atoms.", "Electrons between the atoms, as in an electride, count as an atom's unless the density has a maximum there.", "The values leave out spin–orbit coupling."], "structure": {"cell": {"a": 4.697, "b": 14.072, "c": 3.181}, "sites": [["Hf", "2a", 0, 0, 0], ["Hf", "4i", 0, 0.3314, 0], ["Rh", "4j", 0, 0.1683, 0.5], ["Pd", "2c", 0.5, 0, 0.5]], "relaxed_in": "r²SCAN", "starting_structure": "a calculated one from the Alexandria database"}, "values": {"mean_charges_e": {"Hf": 1.6, "Rh": -1.67, "Pd": -1.48}, "mean_basin_volumes_Å3": {"Hf": 13.6, "Rh": 21.6, "Pd": 21.0}}, "ground_state": {"method": "r²SCAN", "program": "our DFT code", "energy_above_hull_meV_per_atom": 76, "magnetic_order": "none"}, "run_times": {"this_property": ["Our DFT code, r²SCAN single point with Bader charges (6 atoms, 864 k-points): 56 s on 4 vCPUs (Intel Xeon)."]}}